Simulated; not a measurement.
{"formula": "C8H9BF5NS", "space_group": "P-1", "property": "effective masses", "method": {"name": "r²SCAN+rVV10 without spin–orbit coupling or phonons, as the bare bands' conductivity masses, averaged over each edge's carriers at 300 K", "program": "The DFT code and BoltzTraP2 26.3.1"}, "notes": ["A carrier's mass is the harmonic mean over directions.", "The distance to the next band is the least at one k-point, among the states within 0.1 eV of the edge.", "Values are capped at 50 mₑ. A heavier mass is only rough, and the interpolation's noise can make it far too light.", "Coordinates of k are in the reciprocal axes of the conventional cell.", "The remaining notes are on the crystal's structure and ground state.", "In a crystal of molecules, the gap in r²SCAN+rVV10 was typically 35 to 45% narrower than by G₀W₀ in our tests."], "caution": "Some of these results are doubtful; see the notes after them.", "structure": {"cell": {"a": 5.547, "b": 9.855, "c": 9.89, "alpha": 110.79, "beta": 100.8, "gamma": 94.05}, "sites": [["C", "2i", 0.0001, 0.1779, 0.255], ["C", "2i", 0.0187, 0.2748, 0.021], ["C", "2i", 0.1544, 0.6821, 0.8935], ["C", "2i", 0.1616, 0.7306, 0.7787], ["C", "2i", 0.1672, 0.1339, 0.1645], ["C", "2i", 0.178, 0.1808, 0.0488], ["C", "2i", 0.346, 0.5841, 0.332], ["C", "2i", 0.4495, 0.8321, 0.342], ["H", "2i", 0.1556, 0.2999, 0.6778], ["H", "2i", 0.1528, 0.6004, 0.3113], ["H", "2i", 0.1807, 0.4, 0.5329], ["H", "2i", 0.2609, 0.856, 0.3425], ["H", "2i", 0.3724, 0.5136, 0.3952], ["H", "2i", 0.4028, 0.5349, 0.2277], ["H", "2i", 0.4176, 0.0677, 0.6014], ["H", "2i", 0.4591, 0.7698, 0.5181], ["H", "2i", 0.5282, 0.2186, 0.7714], ["B", "2i", 0.2076, 0.293, 0.563], ["N", "2i", 0.494, 0.2718, 0.5825], ["S", "2i", -0.0034, 0.1251, 0.4072], ["F", "2i", 0.0317, 0.3238, 0.9132], ["F", "2i", 0.3125, 0.5952, 0.9237], ["F", "2i", 0.3309, 0.6859, 0.6988], ["F", "2i", 0.328, 0.0457, 0.1889], ["F", "2i", 0.3413, 0.1366, 0.9649]], "relaxed_in": "r²SCAN+rVV10", "starting_structure": "a measured one from the Crystallography Open Database"}, "values": {"electron_mass_mₑ": 1.3, "electron_masses_by_direction_mₑ": {"at 24° from a": 0.9, "at 25° from the normal to the ac plane": 1.2, "at 13° from c": 2.2}, "electron_density_of_states_mass_mₑ": 1.3, "effective_density_of_conduction_states_at_300_K_per_cm3": 3.7e+19, "conduction_bottom_at": "zone-boundary point k = (0, 0, 0.5)", "distance_to_the_next_conduction_band_eV": 0.23, "hole_mass_mₑ": 8.9, "hole_masses_by_direction_mₑ": {"along a": 3.0, "at 8° from b": "over 50", "at 7° from the normal to the ab plane": "over 50"}, "hole_density_of_states_mass_mₑ": 9.0, "effective_density_of_valence_states_at_300_K_per_cm3": 6.8e+20, "valence_top_at": "zone-boundary point k = (0, 0, 0.5)", "distance_to_the_next_valence_band_eV": 0.08}, "ground_state": {"method": "r²SCAN+rVV10", "program": "dft", "energy_above_hull_meV_per_atom": 458, "magnetic_order": "none"}, "notes_on_the_results": {"notes": ["Holes, whose edge lies at the zone-boundary point k = (0, 0, 0.5): 3.02 mₑ along a, 380 at 8° from b and 760 at 7° from the normal to the ab plane, with a harmonic mean of 8.94. Their density-of-states mass, with all bands and valleys, is 9.05 mₑ. At the edge's own wavevector, the next band lies 0.11 eV lower. Among the states within 0.1 eV of the edge, that vertical distance falls to about 0.08 eV.", "The remaining notes are on the crystal's structure and ground state.", "Its volume ends 7% smaller than in the measured structure from which it began. The calculation leaves out thermal and zero-point expansion."], "on_the_method": {"known_error": "We have no test on crystals of molecules or on bands as narrow as its holes', whose masses depend strongly on the functional, and whose real carriers often hop as small polarons."}}, "run_times": {"this_property": ["r²SCAN+rVV10 single point with band energies, 5 runs (50 atoms, 24 k-points): from 20 s (bands at 261 k-points) to 42 s (bands at 277 k-points) on 16 vCPUs, summing to 2.7 min.", "BoltzTraP2, band interpolation and Boltzmann transport (50 atoms, 7 bands, 582 irreducible k-points): 6 s on 4 vCPUs (Intel Xeon).", "Together these used 44 vCPU-minutes."]}}